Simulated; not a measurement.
{"formula": "Hf4CO", "space_group": "I4_1md", "property": "plasma frequency and Fermi velocity", "method": {"name": "r²SCAN", "program": "The DFT code and BoltzTraP2 26.3.1", "known_error": "In our tests on 28 metals, its plasma frequencies missed the measured ones by 13% in the median and were mostly too high, most of all in the magnets Fe and FeSn, at 1.7 and 2.6 times the measured."}, "notes": ["BoltzTraP2 interpolated the bands from 665 irreducible k-points. The sums over the Fermi surface are at 300 K, without spin–orbit coupling. The plasma frequency is Drude's, unscreened. All electrons are taken to have one mean free path λ, which isn't calculated. Correlations that make electrons heavier are left out."], "values": {"plasma_frequency_eV": 2.91, "rms_fermi_velocity_1e5_m_per_s": 4.29, "resistivity_times_mean_free_path_1e-16_ohm_m2": 26.9, "lowest_plasma_frequency_eV": 2.52, "highest_plasma_frequency_eV": 3.56, "resistivity_times_mean_free_path_along_best_axis_1e-16_ohm_m2": 17.7, "resistivity_times_mean_free_path_along_worst_axis_1e-16_ohm_m2": 36.3}, "structure": {"cell": {"a": 7.588, "c": 6.565}, "sites": [["Hf", "8b", 0, 0.2053, 0], ["Hf", "8b", 0, 0.2055, 0.4991], ["C", "4a", 0, 0, 0.2452], ["O", "4a", 0, 0, 0.7541]], "relaxed_in": "r²SCAN", "starting_structure": "a calculated one from the Alexandria database"}, "ground_state": {"method": "r²SCAN", "program": "dft", "energy_above_hull_meV_per_atom": 69, "magnetic_order": "none"}, "notes_on_the_results": {"notes": ["The plasma frequency is 2.52 eV in the ab plane and 3.56 along c, with a root mean square of 2.91. On their own k-mesh, these sums have 0.28 states per eV and atom at the Fermi level.", "The resistivity times λ is 36.3 × 10⁻¹⁶ Ω m² in the ab plane and 17.7 along c, with a harmonic mean of 26.9."]}, "run_times": {"this_property": ["r²SCAN single point with band energies (12 atoms, 256 k-points, bands at 46 k-points): 34 s on 4 vCPUs (AMD EPYC).", "r²SCAN single point with band energies, 6 runs (12 atoms, 256 k-points): from 17 s (bands at 106 k-points) to 60 s (bands at 665 k-points) on 16 vCPUs (AMD EPYC), summing to 3.7 min.", "BoltzTraP2, band interpolation and Boltzmann transport, 4 runs (12 atoms, 7 bands): from 3 s (46 irreducible k-points) to 5 s (665 irreducible k-points) on 4 vCPUs (Intel Xeon), summing to 16 s.", "Together these used 62 vCPU-minutes."]}}